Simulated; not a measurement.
{"formula": "SrSO4", "space_group": "Pnma", "property": "point defect", "of": {"defect": "Sr vacancy"}, "method": {"name": "r²SCAN supercell at one k-point, searched from several starting structures in PBEsol, corrected for its size, and set against HSE06's band edges", "program": "VASP 6.6.1, with our DFT code for the band edges and the permittivity, and pydefect 0.10.1 for the correction"}, "notes": ["Charges from +4 to −2 were calculated, in a supercell of 96 atoms whose images lie 10.8 Å apart. There, at one mean-value k-point, away from Γ, VASP relaxed 56 defect structures with PBEsol, and then, with r²SCAN, the best at each charge that the defect held. A relaxation stops, often at its first step in the second functional, once it is predicted to gain under 4 meV more in the first or 8 meV in the second, and that gain is counted. One that runs out of steps may have up to 50 meV left. The size correction (after Kumagai and Oba) uses a static permittivity of 8 to 38 by axis.", "Only the nearest neighbours are listed, so longer bonds may be left out.", "The remaining notes are on the crystal's structure and ground state.", "The gap in r²SCAN is typically 20 to 30% too narrow, by our tests."], "caution": "Some of these results are doubtful; see the notes after them.", "values": {"stable_charges": null, "transition_levels": null, "formation_energy_with_fermi_level_at_valence_band_top_eV": null, "formation_energy_with_fermi_level_in_mid_gap_eV": null}, "structure": {"cell": {"a": 8.361, "b": 5.353, "c": 6.883}, "sites": [["Sr", "4c", 0.1838, 0.25, 0.1572], ["S", "4c", 0.0629, 0.25, 0.6842], ["O", "4c", 0.1952, 0.25, 0.542], ["O", "4c", 0.4057, 0.25, 0.9095], ["O", "8d", 0.0781, 0.0249, 0.8104]], "relaxed_in": "r²SCAN", "starting_structure": "a measured one from the Crystallography Open Database"}, "ground_state": {"method": "r²SCAN", "program": "our DFT code", "energy_above_hull_meV_per_atom": 0, "magnetic_order": "none"}, "notes_on_the_results": {"notes": ["The band edges are HSE06's, by our DFT code, 8.1 eV apart. Aligned by the mean electrostatic potential, HSE06's valence-band top lies 0.84 eV below r²SCAN's, and its conduction-band bottom 0.30 eV above r²SCAN's, whose gap is 6.96 eV with the supercell's settings. Unless it is said below, a deep level stays put while those edges move, so its depth changes by that edge's shift.", "The defect's levels aren't settled, since at a charge of 0 a run didn't finish or didn't settle.", "The study goes on without counting those runs of the defect, so none of the numbers below is settled. As the Fermi level rises through the gap, the defect's charge goes from 0 to −1, then −2. (0/−1) isn't settled: it comes out 0.20 eV above the valence-band top and 7.89 eV below the conduction-band bottom, but would move towards the trapped hole's level by as much as that one is too deep. The crossing (0/−2) doesn't depend on that, and lies 1.08 eV above the valence-band top. (−1/−2) lies 1.97 eV above the valence-band top and 6.12 eV below the conduction-band bottom: its hole traps itself on a single O (one with 1 S and 2 Sr neighbours). That comes from the closed shell's own orbital, counted from the band edge, which avoids the self-interaction that spreads such a carrier. This level moves with that edge, so HSE06's shift is no part of its depth.", "At a charge of −2, its 10 nearest O (at first 2.52 to 2.97 Å away) move about 0.15 Å outwards. At a charge of 0, one O atom nearby moves 1.0 Å, and then has 1 O at 1.49 Å and 1 S at 1.66 Å, while 3 other O atoms move 0.5 to 0.8 Å. At a charge of −1 the defect has the trapped hole. 67% of its orbital is on one O, with 20% on another O nearby. The first O's bond to S, of 1.46 Å, lengthens by 0.07 Å, and its 2 bonds to Sr, of 2.80 Å, lengthen by 0.24 Å.", "Formation energy, not settled: −1.92 eV with the Fermi level in mid-gap (4.00 eV at the valence-band top and −10.02 eV at the conduction-band bottom), under the conditions of growth that favour the defect most, with a chemical potential, counted from the element at 0 K, of −8.58 eV for Sr, in equilibrium with O₂ gas at 1000 K and 1 bar and solid SrS₃O₁₀ (structure by analogy). Under the conditions that favour it least, it costs 5.03 eV more. Where the energy is below zero, the defect would form until it had moved the Fermi level.", "At a charge of −1 the defect can capture an electron from the conduction-band bottom, which frees 6.12 eV. Its luminescence isn't settled, since its levels aren't, so these numbers are only for information. The atoms then move, by 4.6 amu^½ Å in mass-weighted distance, and give 1.67 eV to phonons, so the emission peaks at 4.46 eV. Of that relaxation, 0.51 eV is the correction for the cell's size, mostly for the ions' polarisation beyond it. The motion and its forces are only those within the cell. By the forces that set off that motion, the phonons' mean energy is 82 meV, and so the Huang–Rhys factor is 20. That makes the band 0.87 eV wide at half its height in the cold, and 0.91 eV at 300 K. The two states' parabolas cross 3.0 eV up, which is the classical barrier to capture without light. Any error in HSE06's gap passes into these energies.", "At a charge of +2 and 0 at least one starting structure didn't settle, or rearranged the whole cell, and is left out. At a charge of 0 or above, the vacancy's holes can bond the anions around it in many ways. So further starting structures brought those anions together, or moved one towards the empty site. The most promising new structures, if any, were also relaxed in r²SCAN, and count where it finds them clearly lower. A still lower one isn't ruled out. At a charge of +3, r²SCAN's own state would be stable. It is left out, since this method can't put a further hole's energy on the same footing as the trapped first one's, so the defect may well turn positive.", "These further numbers aren't settled. A state at a charge of +3 isn't counted, since this method can't put a further, loosely held hole on the same footing as the trapped first one. If it is counted, then by r²SCAN's own states, at +4, +3, +2, +1, 0, −1 and −2, without the trapped one, (+3/0) lies 0.20 eV above the valence-band top. A carrier in a wide orbital is counted from its band edge there, and moves with it from r²SCAN to HSE06. The energy of so spread a hole depends on the cell. At its one k-point, the perfect crystal's highest filled level lies 0.06 eV below the valence-band top.", "Another form of this crystal is 2 meV per atom lower, so this one may be unstable to a distortion that this supercell can't hold."], "on_the_method": {"known_error": "This sort of defect wasn't checked systematically, but donors' levels deeper than 0.1 eV were 0.4 eV from measured ones on average, and anion vacancies' 0.6 eV; formation energies were 0.5 eV off for Schottky and Frenkel pairs, nearly all in halides, and a like calculation of neutral oxygen vacancies was 0.8 eV off."}}, "run_times": {"this_property": ["Our DFT code, r²SCAN single point (24 atoms, 36 k-points): 10 s on 4 vCPUs (AMD EPYC).", "Our DFT code, HSE06 single point with band energies (24 atoms, 24 k-points, bands at 3 k-points): 70 s on 16 vCPUs (AMD EPYC).", "Our DFT code, r²SCAN single point with band energies (24 atoms, 90 k-points, bands at 4 k-points): 19 s on 4 vCPUs (AMD EPYC).", "Our DFT code, r²SCAN DFPT Γ-point phonons, permittivity and Born charges with their ground state (24 atoms, 36 k-points, further k-points of its own for the field's response): 47 s on 16 vCPUs (AMD EPYC).", "pydefect, finite-size charge corrections, 52 runs: 2 to 16 s each on 4 vCPUs, summing to 4.7 min.", "Its runs, timed or not, include those on the perfect crystal, and any on an element, but not those behind its hull of competing phases."]}}